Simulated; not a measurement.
{"formula": "HfTcRhSn", "space_group": "F-43m", "property": "optical response and colour of a metal", "method": {"name": "r²SCAN", "program": "dft", "known_error": "In our tests on 21 metals, its reflectance near 633 nm missed the measured one by 4 percentage points in the median, but by 19 to 28 in copper, TiN and AuAl₂, and in an earlier test by 38 in VN."}, "notes": ["The spectrum is that of independent particles, without local fields or spin–orbit coupling. The free electrons' damping isn't calculated, but taken as 0.1 eV. The transitions between bands are smeared by 0.1 eV, and their lifetimes, which would smooth peaks and dips, are left out.", "A reflectance is a flat surface's at normal incidence, and the colour is that of its mirror reflection in daylight. They and ε are means over polarisations. The film is free-standing and has that mean ε, and the sunlight is AM1.5G. The sphere is far smaller than the wavelength, and a value for a range is a mean over photon energy."], "caution": "Some of these results are doubtful; see the notes after them.", "values": {"unscreened_plasma_energy_of_free_electrons_eV": null, "lowest_plasmon_eV": null, "interband_onset_eV": null, "reflectance_percent": {"450 nm": 50, "550 nm": 51, "633 nm": 53, "650 nm": 53}, "permittivity_at_633_nm": {"ε1": 15, "ε2": 25}, "interband_ε2": {"0.5 eV": 11, "0.75 eV": 8.9, "1 eV": 8.8, "1.25 eV": 15, "1.5 eV": 25, "2 eV": 25, "3 eV": 16, "5 eV": 15}, "colour_CIELAB": {"L*": 77, "a*": 2, "b*": 1, "C*": 3}, "sunlight_absorbed_by_an_opaque_piece_percent": 49, "daylight_through_a_10_nm_film_percent": 19, "absorption_of_a_small_sphere_in_water_um2_per_um3": {"400 to 700 nm": 9.4, "700 to 1350 nm": 1.8}, "mean_interband_ε2_from_800_to_2500_nm": 13}, "structure": {"cell": {"a": 6.443}, "sites": [["Hf", "4a", 0, 0, 0], ["Tc", "4c", 0.25, 0.25, 0.25], ["Rh", "4d", 0.75, 0.75, 0.75], ["Sn", "4b", 0.5, 0.5, 0.5]], "relaxed_in": "r²SCAN", "starting_structure": "a calculated one from the Alexandria database"}, "ground_state": {"method": "r²SCAN", "program": "dft", "energy_above_hull_meV_per_atom": 0, "magnetic_order": "none"}, "notes_on_the_results": {"notes": ["In this method it is a semimetal, whose few free carriers depend on how the Fermi level is smeared. Their plasma energy comes out about 0.8 eV, which is too rough to count as a value, and the plasmon gets none either.", "Up to 8 eV, the mean ε₂ of the transitions between bands has local peaks of 30 at 1.8 eV and 21 at 4.5 eV. It is already over 1 at 0.3 eV, the lowest energy that is looked at, so no onset is given.", "The absorption of a small sphere of it in water has no strong, clear peak between 0.5 and 5 eV, but rises to 36 μm² per μm³ by 5 eV. The sphere's plasmon needs ε₁ near −3.5 and a small ε₂.", "The remaining notes are on the crystal's structure and ground state.", "The ground state's bands, in r²SCAN, touch or overlap only slightly, and that functional can close a real gap."]}, "run_times": {"this_property": ["r²SCAN single point with independent-particle optics (4 atoms, 1,024 k-points, 72 bands, k·p interpolation between the k-points): 24 s on 4 vCPUs (Intel Xeon)."]}}